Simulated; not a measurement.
{"formula": "LaMgZn11", "space_group": "C2/m", "property": "plasma frequency and Fermi velocity", "method": {"name": "r²SCAN", "program": "The DFT code and BoltzTraP2 26.3.1", "known_error": "In our tests on 28 metals, its plasma frequencies missed the measured ones by 13% in the median and were mostly too high, most of all in the magnets Fe and FeSn, at 1.7 and 2.6 times the measured."}, "notes": ["BoltzTraP2 interpolated the bands from 2191 irreducible k-points. The sums over the Fermi surface are at 300 K, without spin–orbit coupling. The plasma frequency is Drude's, unscreened. All electrons are taken to have one mean free path λ, which isn't calculated. Correlations that make electrons heavier are left out."], "structure": {"cell": {"a": 5.274, "b": 12.651, "c": 6.858, "beta": 112.23}, "sites": [["La", "2a", 0, 0, 0], ["Mg", "2c", 0, 0, 0.5], ["Zn", "2d", 0, 0.5, 0.5], ["Zn", "4e", 0.25, 0.25, 0], ["Zn", "8j", 0.1044, 0.3851, 0.2217], ["Zn", "8j", 0.1847, 0.1804, 0.3541]], "relaxed_in": "r²SCAN", "starting_structure": "a calculated one from the Alexandria database"}, "values": {"plasma_frequency_eV": 5.16, "rms_fermi_velocity_1e5_m_per_s": 8.81, "resistivity_times_mean_free_path_1e-16_ohm_m2": 17.6, "lowest_plasma_frequency_eV": 4.5, "highest_plasma_frequency_eV": 6.23, "resistivity_times_mean_free_path_along_best_axis_1e-16_ohm_m2": 12.6, "resistivity_times_mean_free_path_along_worst_axis_1e-16_ohm_m2": 22.5}, "ground_state": {"method": "r²SCAN", "program": "dft", "energy_above_hull_meV_per_atom": 69, "magnetic_order": "none"}, "notes_on_the_results": {"notes": ["The plasma frequency is 6.23 eV along a, 4.56 along b and 4.50 normal to the ab plane, with a root mean square of 5.16. On their own k-mesh, these sums have 0.21 states per eV and atom at the Fermi level.", "The resistivity times λ is 12.6 × 10⁻¹⁶ Ω m² along a, 21.6 along b and 22.5 normal to the ab plane, with a harmonic mean of 17.6."]}, "run_times": {"this_property": ["r²SCAN single point with band energies, 7 runs (13 atoms, 240 k-points): from 17 s (bands at 125 k-points) to 65 s (bands at 2,191 k-points) on 16 vCPUs (AMD EPYC), summing to 3.3 min.", "BoltzTraP2, band interpolation and Boltzmann transport, 4 runs (13 atoms, 5 bands): from 9 s (125 irreducible k-points) to 23 s (2,191 irreducible k-points) on 4 vCPUs (Intel Xeon), summing to 52 s.", "Together these used 56 vCPU-minutes."]}}